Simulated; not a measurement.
{"formula": "Pt2GaSi", "space_group": "Pmmn", "property": "relaxed structure and formation energy", "method": {"name": "r²SCAN", "program": "our DFT code", "known_error": "On alloys and other crystals with few anions or none in our tests, it missed measured formation enthalpies by 0.05 eV per atom and volumes by 1.5% on average. Its competing phases and elements may have used any of our builds. Put on one zero, their energies agreed within 0.13 meV per atom in nine of ten, but about one magnetic run in fifty ended in another state."}, "notes": ["A learned potential took the relaxation's first steps, and DFT finished it. No distortion of lower symmetry was looked for, except any that an order of spins or orbitals brings, so the crystal may be unstable against one.", "The values with spin–orbit coupling rest on a further run, with no atom moved. All the others leave it out. In our tests on six compounds, our DFT code and VASP differed by 0.01 eV per atom on average in the coupling's effect on the formation energy.", "The hull is built from a list of measured and predicted phases of these elements, in the same method. Most of those were relaxed by a learned potential and then loosely by DFT, which in a few left the potential's cell as it was.", "In our tests the cohesive energies of 22 transition metals missed by 0.4 eV per atom on average, and a compound carries its elements' errors in proportion.", "The states at the Fermi level are averaged over about 0.1 eV.", "The formation energy is relative to fcc Pt, α-Ga and diamond Si."], "structure": {"origin_choice": 2, "cell": {"a": 3.718, "b": 5.375, "c": 6.535}, "sites": [["Pt", "4e", 0.25, 0.001, 0.2281], ["Ga", "2a", 0.25, 0.25, 0.5752], ["Si", "2b", 0.25, 0.75, 0.9119]], "relaxed_in": "r²SCAN", "before_relaxation": {"source": "a calculated one from the Alexandria database", "space_group": "Pmmn", "origin_choice": 2, "cell": {"a": 3.757, "b": 5.423, "c": 6.574}, "sites": [["Pt", "4e", 0.25, 0.0012, 0.2267], ["Ga", "2a", 0.25, 0.25, 0.576], ["Si", "2b", 0.25, 0.75, 0.911]]}}, "values": {"formation_energy_eV_per_atom": -0.692, "energy_above_hull_meV_per_atom": 62, "cohesive_energy_eV_per_atom": 5.41, "band_gap_eV": 0.0, "states_at_fermi_level_per_eV_per_atom": 0.32, "unenhanced_sommerfeld_coefficient_mJ_per_K2_per_mol_of_atoms": 0.75, "density_g_per_cm3": 12.41, "volume_Å3_per_atom": 16.32, "magnetic_order": "none", "formation_energy_with_spin_orbit_eV_per_atom": -0.665, "band_gap_with_spin_orbit_eV": 0.0, "states_at_fermi_level_with_spin_orbit_per_eV_per_atom": 0.32, "dimensions_of_bonding": 3, "is_polar": false, "nearest_neighbours_Å": {"Pt–Si": 2.47, "Pt–Ga": 2.63}, "neighbours": {"Pt": "3 Si at 2.47 Å, 3 Ga at 2.63 Å and 2 Pt at 2.68 and 2.70 Å", "Ga": "6 Pt at 2.63 Å", "Si": "6 Pt at 2.47 Å [distorted trigonal prism]"}, "shortest_distances_of_other_pairs_Å": {"Ga–Ga": 3.41, "Si–Si": 3.46, "Ga–Si": 3.47}, "lowest_mixture_of_other_formulas": [{"formula": "Pt4GaSi3", "space_group": "Pm", "share_of_atoms": 0.667, "formation_energy_eV_per_atom": -0.737, "structure_is_by_analogy": true}, {"formula": "PtGa", "space_group": "P6_3/mmc", "share_of_atoms": 0.333, "formation_energy_eV_per_atom": -0.708, "structure_is_from": "Alexandria"}], "energy_above_that_mixture_meV_per_atom": 35}, "notes_on_the_results": {"notes": ["The crystal lies 62 meV per atom above another structure of this formula, one built by analogy with a form of Pt₂GeSi, in space group P2_1/m. That structure has a formation energy of −0.754 eV per atom and 15.4 Å³ per atom, and is listed with 8 atoms in its primitive cell. On its own mesh of k-points, that structure's gap is zero in r²SCAN.", "No lower state came from starting with parallel spins."]}, "run_times": {"relaxation_and_ground_state": ["The learned potential PET-MAD, first guess at the structure, which DFT may not use (8 atoms): 11 s on 4 vCPUs (AMD EPYC).", "Our DFT code, r²SCAN single point, 5 runs (8 atoms): from 10 s (72 k-points, spin-polarised) to 24 s (240 k-points, spin-polarised, light settings) on 4 vCPUs (Intel Xeon), summing to 74 s.", "Our DFT code, r²SCAN relaxation, 2 runs (8 atoms): 5 s (280 k-points, 5 steps) and 16 s (700 k-points, 4 steps) on 16 vCPUs (Intel Xeon).", "Our DFT code, r²SCAN single point with band energies (8 atoms, 360 k-points, bands at 292 k-points): 10 s on 16 vCPUs (Intel Xeon).", "Our DFT code, r²SCAN single point with density of states (8 atoms, 192 k-points, 1,536-point k-mesh for the density of states): 9 s on 16 vCPUs (Intel Xeon).", "Our DFT code, r²SCAN+SOC single point with density of states (8 atoms, 192 k-points, 1,536-point k-mesh for the density of states): 47 s on 16 vCPUs (Intel Xeon).", "Together these used 29 vCPU-minutes."]}}